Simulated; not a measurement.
{"formula": "Ti3NbN4", "space_group": "Pm-3m", "property": "a calculation that gave no result", "of": {"calculation": "a search for hops in a learned potential", "settings": {"ion": "N", "by": "interstitial"}}, "method": {"name": "a search for hops in a learned potential, for the crystal as relaxed in r²SCAN", "program": "UPET 0.3.1, and the DFT code"}, "structure": {"cell": {"a": 4.285}, "sites": [["Ti", "3c", 0, 0.5, 0.5], ["Nb", "1a", 0, 0, 0], ["N", "1b", 0.5, 0.5, 0.5], ["N", "3d", 0.5, 0, 0]], "relaxed_in": "r²SCAN", "starting_structure": "an ordered model of a disordered alloy, made by putting other elements into a structure from the Materials Project or the Crystallography Open Database and relaxing it with the learned potential PET-OMat"}, "ground_state": {"method": "r²SCAN", "program": "dft", "energy_above_hull_meV_per_atom": 61, "magnetic_order": "none"}, "notes_on_the_results": {"notes": ["No barrier is given for interstitial N, since the search in the learned potential failed to reach the saddle of a hop that may decide the barrier, and a second search, in PET-OMat, gave no sound path either. So DFT had no sound path to calculate. The search ran in the learned potential PET-MAD, in a supercell of 64 atoms that repeats every 8.6 Å, with the crystal's lattice held. The interstitial and its saddles were then relaxed again in a cell of 256 atoms (14.8 Å), whose energies are given. In PET-MAD the perfect supercell is slightly unstable: relaxed from small random shifts, its atoms end up to 0.05 Å from their sites, and its energy falls by 0.6 meV per atom, or 0.04 eV in all. The hops are those of the distorted supercell, with one of each kind standing for the rest. The interstitial can rest in several forms. Form A is at (0.41, 0.41, 0.41), with 3 Ti at 1.95 Å and 1 N at 1.35 Å. Form B, which is 0.10 eV lower, is at (0.11, 0.11, 0.50), with 2 Ti at 1.93 Å and 1 N at 1.35 Å. Form C, which is 0.89 eV higher, is at (0.28, 0.28, 0.28), with 3 Ti at 1.88 Å and 1 Nb at 2.00 Å. Energies are counted from the interstitial's lowest form. The interstitial's lowest hop is one from form A to form A, of 0.71 Å along ⟨111⟩, with its saddle at 0.11 eV. Of 20 candidate hops, 2 were followed to a saddle, and 1 of those proved to be several hops in a row. Halfway along, and roughly relaxed by the potential in the smaller cell, 2 hops whose saddles weren't reached lie at 0.18 eV and 0.88 eV. The search broke down there, so that is no result. One of their bands had its highest image at 11.21 eV when given up, which is no result either. The search was then repeated with PET-OMat as the potential. As the potential relaxes them, without DFT, the hops that it followed to a saddle cross the crystal in all three directions at 0.90 eV, which fails a check and may be far off. That figure doesn't count as a value. Halfway along, and roughly relaxed by the potential in the smaller cell, one hop whose saddle wasn't reached lies at 1.02 eV. The search broke down there, so that is no result. Every barrier, place, length and energy here, but the perfect crystal's, comes from structures that the learned potential relaxed and DFT didn't. Fixed settings of the search for hops, unless a run says otherwise: BFGS relaxes the defect's forms to 0.015 eV/Å or for 150 steps, whichever comes first. A band starts with 5 to 9 images between its ends, and has springs of 1 eV/Å² and the improved tangent. FIRE moves it to 0.3 eV/Å or for 25 steps, and then, with its top image climbing and looser limits for the others, to 0.04 eV/Å or for 80 steps. A band that passes a resting place is split there. A top image that hasn't settled is then moved on its own, by BFGS. A hop is given up if its ends relax to other places, if over 0.12 eV/Å is left on its top image, or if an atom jumps over 2.2 Å between images. In a larger cell BFGS relaxes each form and saddle to 0.01 eV/Å or for 110 steps, with a saddle kept from moving along its band. Any band still running 120 minutes into the search is stopped, and so is any relaxation at 180 minutes. Within one search, any second potential only recalculates the energies, with no atom moved, and its figures aren't given here."]}, "run_times": {"this_calculation": ["The learned potential PET-MAD, relaxations and nudged elastic bands for an interstitial's hops (65 atoms, at least 2 paths, minima and saddles relaxed again with 257 atoms): 20 min on 16 vCPUs (Intel Xeon).", "The learned potential PET-OMat, relaxations and nudged elastic bands for an interstitial's hops (65 atoms, at least 6 paths, minima and saddles relaxed again with 257 atoms): 13 min on 16 vCPUs (Intel Xeon).", "Together these used 8.7 vCPU-hours."]}}